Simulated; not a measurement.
{"formula": "RaSnS3", "space_group": "Pnma", "property": "electric field gradients and quadrupole couplings", "method": {"name": "r²SCAN+rVV10", "program": "dft", "known_error": "In our tests on 74 crystals, 83 quadrupole couplings of various elements lay typically 10% from the measured ones, and within 25% four times in five, though small ones can be far off."}, "notes": ["The gradients are for atoms at rest. Vzz is the tensor's principal value of largest size. A coupling is the size of eQVzz/h, for the isotope's tabulated quadrupole moment Q (Stone, IAEA, INDC(NDS)-0833, 2021). A site's number counts its element's sites in the structure's order.", "Spin–orbit coupling is left out, which can move the gradients at and beside Sn. In our tests it moved some heavy elements' by next to nothing, and Bi's in Bi₂Se₃ by over half.", "We haven't compared a gradient at Ra with measurement, so the known error doesn't cover it.", "The remaining notes are on the crystal's structure and ground state.", "Nearly all the compounds of Ra from which the hull is built are copies of like elements' compounds, so a missing competing phase is likelier than usual.", "The gap in r²SCAN+rVV10 is typically 20 to 30% too narrow, by our tests."], "caution": "Some of these results are doubtful; see the notes after them.", "structure": {"cell": {"a": 8.723, "b": 3.965, "c": 14.82}, "sites": [["Ra", "4c", 0.0743, 0.25, 0.1727], ["Sn", "4c", 0.3356, 0.25, 0.9438], ["S", "4c", 0.2169, 0.25, 0.7939], ["S", "4c", 0.3317, 0.25, 0.5023], ["S", "4c", 0.4721, 0.25, 0.0989]], "relaxed_in": "r²SCAN+rVV10", "starting_structure": "a guess, made by putting other elements into another crystal's structure, with its cell estimated from like compounds, by learned potentials and a fit to DFT's volumes"}, "values": {"sites": {"Ra": {"Vzz_1e21_V_per_m2": -20.7, "asymmetry": 0.5}, "Sn": {"Vzz_1e21_V_per_m2": -9.36, "asymmetry": 0.45}, "S1": {"Vzz_1e21_V_per_m2": 13.6, "asymmetry": 0.31, "Vzz_axis": "towards a neighbouring Sn", "isotope": "33S", "quadrupole_coupling_size_MHz": 22.8, "highest_NQR_line_MHz": 11.6}, "S2": {"Vzz_1e21_V_per_m2": -11.0, "asymmetry": 0.83, "Vzz_axis": "at 89° to its shortest bond (to Sn)", "isotope": "33S", "quadrupole_coupling_size_MHz": 18.5, "highest_NQR_line_MHz": 10.3}, "S3": {"Vzz_1e21_V_per_m2": -6.02, "asymmetry": 0.1, "Vzz_axis": "at 73° to its shortest bond (to Sn)", "isotope": "33S", "quadrupole_coupling_size_MHz": 10.1, "highest_NQR_line_MHz": 5.06}}}, "ground_state": {"method": "r²SCAN+rVV10", "program": "dft", "energy_above_hull_meV_per_atom": 5, "magnetic_order": "none"}, "notes_on_the_results": {"notes": ["By Löwdin's projections, S1's p orbital along the axis of Vzz holds 1.35 electrons, and the two across it 1.69 each on average; S2's p orbital along the axis of Vzz holds 1.75 electrons, and the two across it 1.47 each on average; S3's p orbital along the axis of Vzz holds 1.64 electrons, and the two across it 1.48 each on average. These counts move charge from anions to cations, so they compare only between sites with like neighbours, and to about 0.03 electron. In our tests such counts followed large changes of a gradient, but not always those of about 10%.", "Where the asymmetry is near 1, Vzz's sign and axis say little."]}, "run_times": {"this_property": ["r²SCAN+rVV10 single point with electric field gradients (20 atoms, 84 k-points): 21 s on 16 vCPUs (Intel Xeon).", "r²SCAN+rVV10 single point (20 atoms, 84 k-points): 25 s on 16 vCPUs (Intel Xeon).", "Together these used 12 vCPU-minutes."]}}